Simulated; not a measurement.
{"formula": "NiPt4CuGa2", "space_group": "P4/mmm", "property": "Bader charges", "method": {"name": "r²SCAN, with Bader's analysis of the density", "program": "our DFT code", "known_error": "In our tests on over 100 crystals, our DFT code's and VASP's mean charges of an element differed by 0.01 e in the median, and by about 0.3 e at most, in perchlorates, where our DFT code's match a calculation with all the electrons."}, "notes": ["A Bader charge is not an oxidation state: in a salt it's usually smaller, and in an alloy it also counts how the atoms share the space.", "Our own script averages the atoms' charges, and gives any maximum of the density on a bond between two like atoms of a non-metal or metalloid to those atoms.", "Electrons between the atoms, as in an electride, count as an atom's unless the density has a maximum there.", "The values leave out spin–orbit coupling.", "The remaining notes are on the crystal's structure and ground state.", "r²SCAN can give a metal moments that are too large, or that the real one lacks, and can choose the wrong order."], "structure": {"cell": {"a": 4.44, "c": 5.635}, "sites": [["Ni", "1a", 0, 0, 0], ["Pt", "4i", 0, 0.5, 0.2472], ["Cu", "1d", 0.5, 0.5, 0.5], ["Ga", "1b", 0, 0, 0.5], ["Ga", "1c", 0.5, 0.5, 0]], "relaxed_in": "r²SCAN", "starting_structure": "a calculated one from the Open Quantum Materials Database"}, "values": {"mean_charges_e": {"Ni": 0.39, "Pt": -0.64, "Cu": 0.38, "Ga": 0.91}, "mean_basin_volumes_Å3": {"Ni": 10.1, "Pt": 17.7, "Cu": 10.1, "Ga": 10.2}}, "ground_state": {"method": "r²SCAN", "program": "our DFT code", "energy_above_hull_meV_per_atom": 46, "magnetic_order": "antiferromagnetic"}, "run_times": {"this_property": ["Our DFT code, r²SCAN single point with Bader charges (16 atoms, 384 k-points, spin-polarised): 59 s on 16 vCPUs (AMD EPYC)."]}}